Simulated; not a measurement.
{"material": "amorphous La₆₆Al₃₄ oxynitride with 16% N", "nominal_atomic_percent": {"Al": 14.23, "La": 27.63, "N": 9.3, "O": 48.84}, "how_its_cells_were_made": "The learned potential PET-MAD-S 1.6 cooled 6 melts of about 98 atoms (starting temperature 3600 to 4100 K) at 79 to 91 K/ps, with its pressure corrected to DFT's, to 45% of their starting temperature, and then to 300 K in a few ps. VASP, in r²SCAN+rVV10 without spin, then relaxed each glass's atoms and volume at 0 K. Springs kept the hot anions from pairing. So fast a quench leaves more disorder than a real glass has, and the composition may really crystallise or unmix.", "cell": "Number 6 of 6. One cell's values scatter about the glass's.", "atoms_in_the_cell": {"Al": 14, "La": 27, "N": 9, "O": 48}, "structure": {"method": "A learned potential's quench, last relaxed in r²SCAN+rVV10 by our DFT code.", "cubic_cell_side_angstrom": 11.413, "positions_angstrom": {"Al": [[5.81, 8.88, 6.4], [0.68, 2.0, 5.55], [5.47, 2.81, 8.04], [2.59, 8.37, 1.21], [3.2, 8.61, 7.14], [2.72, 9.35, 9.88], [1.15, 7.45, 4.57], [7.27, 8.85, 3.74], [7.79, 0.17, 11.22], [7.42, 2.65, 6.4], [7.75, 2.58, 9.63], [0.78, 4.83, 4.71], [3.15, 11.26, 0.58], [5.65, 3.68, 4.16]], "La": [[4.1, 7.41, 4.31], [2.34, 2.11, 2.87], [7.14, 6.08, 2.55], [6.01, 2.85, 0.99], [3.79, 0.72, 6.12], [5.36, 11.02, 9.09], [7.68, 11.09, 6.03], [8.75, 8.92, 8.92], [10.57, 1.51, 8.47], [10.01, 4.95, 7.45], [0.58, 6.83, 9.81], [9.42, 7.62, 5.46], [9.42, 0.47, 2.94], [9.53, 3.88, 3.81], [3.08, 4.47, 6.85], [5.77, 8.66, 0.41], [2.54, 5.31, 1.86], [0.32, 9.72, 7.06], [6.55, 5.84, 6.79], [1.24, 10.28, 3.42], [8.47, 5.77, 10.59], [11.0, 3.69, 0.48], [5.31, 11.25, 2.97], [4.41, 5.98, 10.08], [2.81, 2.62, 10.3], [10.65, 7.52, 1.76], [0.11, 10.83, 11.22]], "N": [[11.34, 3.66, 5.93], [7.16, 10.1, 10.51], [7.01, 7.99, 5.32], [1.84, 7.9, 2.83], [8.32, 3.13, 7.97], [2.24, 5.89, 5.08], [5.83, 3.57, 6.0], [4.6, 7.52, 6.77], [1.51, 8.86, 11.21]], "O": [[6.53, 6.49, 0.3], [4.4, 8.8, 9.96], [2.03, 8.45, 8.48], [6.26, 1.27, 7.16], [9.91, 7.73, 10.83], [3.2, 0.05, 3.91], [0.65, 0.74, 6.82], [4.27, 1.14, 0.82], [2.24, 8.69, 5.63], [8.61, 7.93, 3.04], [10.63, 10.2, 1.87], [3.63, 10.29, 7.55], [10.53, 4.82, 9.74], [7.61, 10.57, 3.73], [11.3, 8.83, 4.75], [6.68, 9.69, 7.71], [5.27, 4.56, 8.47], [0.24, 1.06, 4.08], [8.75, 1.18, 10.18], [9.83, 2.4, 1.99], [4.27, 4.21, 0.12], [10.75, 7.38, 7.68], [9.4, 9.78, 6.7], [3.76, 2.29, 8.01], [6.02, 2.05, 9.68], [8.42, 1.86, 5.16], [3.75, 9.83, 1.42], [7.13, 3.82, 3.11], [0.69, 5.91, 0.64], [0.46, 1.87, 10.22], [8.0, 6.66, 8.44], [5.01, 5.33, 3.71], [8.56, 5.3, 5.53], [10.7, 10.59, 9.04], [1.85, 3.27, 0.84], [7.28, 0.71, 1.36], [2.4, 2.52, 5.34], [0.76, 4.01, 3.15], [1.66, 0.28, 1.4], [2.44, 5.02, 9.11], [3.7, 7.07, 0.78], [5.4, 10.33, 5.33], [11.11, 6.25, 4.32], [9.28, 5.48, 1.68], [5.84, 8.58, 2.77], [4.85, 2.33, 3.32], [2.89, 11.13, 10.25], [7.8, 3.62, 11.03]]}}, "density": {"method": "The volume that VASP's r²SCAN+rVV10 gave after the learned potential's quench.", "known_error": "It was 4% from the measured density (root mean square) in 45 oxide glasses and dense films.", "g_per_cm3": 5.61}, "thermal_conductivity": {"method": "Calculated by the harmonic theory of Allen and Feldman, in r²SCAN+rVV10 without spin, by our plane-wave PAW DFT code. That relaxed the cell's atoms again at its volume, to 0.003 eV/Å, and found its force constants by perturbation theory, at 500 eV and Γ. They were interpolated to 4×4×4 wavevectors, with the long-ranged forces of the Born charges. A mode's diffusivity sums its couplings to the others by the heat flux, and we gave that sum's delta function a Gaussian's standard deviation of 0.96 meV, which is four spacings of the lower half of the modes. The modes have Bose–Einstein statistics, and the structure is frozen at every temperature. Anharmonicity, the long free paths of sound waves, any electrons' heat and a film's interfaces are left out.", "known_error": "It usually reads low, and it failed its check on films. For about 55 bulk oxide glasses at room temperature, it gave a median 0.8 of the measured value, and 0.65 to 1.1 for eight in ten. About a quarter of those were measured as diffusivities, which we multiplied by our own heat capacities. For 19 oxide and nitride films the median was 0.8 too, but that range was 0.5 to 1.6, and it predicted the changes between one laboratory's films no better than assuming none. In–Zn and In–Ga–Zn oxides read 0.45 to 0.75, and no oxide of Hf or Zr could be checked. Other temperatures are nearly unchecked, and the cold values can be much lower still, as Si₃N₄'s was at 100 K.", "at_300_k_w_per_m_k": 0.754, "along_x_y_and_z_at_300_k_w_per_m_k": [0.68, 0.767, 0.816], "by_temperature_w_per_m_k": {"100 K": 0.407, "150 K": 0.549, "200 K": 0.646, "250 K": 0.71, "300 K": 0.754, "400 K": 0.807, "500 K": 0.835, "600 K": 0.852}}, "dielectric_response": {"method": "Perturbation theory in r²SCAN+rVV10 by our DFT code, on a shifted 2×2×2 mesh, with the ions' part from the harmonic modes at Γ. One soft mode can dominate that part in a cell.", "known_error": "These weren't themselves checked against measurements. In 356 oxide cells both constants were a median 2% above those of a method in VASP, whose static constant erred by about 25% against measured oxides. That one was 1.6 to 1.8 times too high for five of nine films with much La or Zr, and only 0.4 to 0.6 of the four highest measured constants, those of Nb₂O₅, SrTa₂O₆, LaLuO₃ and a bismuth borate.", "electronic_dielectric_constant": 4.31, "static_dielectric_constant": 24.2, "mean_born_charges_e": {"Al": 2.55, "La": 4.07, "N": -2.76, "O": -2.51}}, "run_times": ["r²SCAN+rVV10 relaxation, perturbation theory with a field and Allen–Feldman sums in our DFT code (98 atoms): 607 s on 16 vCPUs (AMD EPYC)."]}